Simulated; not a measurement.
{"formula": "La2B3C2", "space_group": "Cmmm", "property": "relaxed structure and formation energy", "method": {"name": "r²SCAN", "program": "dft", "known_error": "On alloys and other crystals with few anions or none in our tests, it missed measured formation enthalpies by 0.05 eV per atom and volumes by 1.5% on average. Its competing phases and elements may have used any of our builds. Put on one zero, their energies agreed within 0.13 meV per atom in nine of ten, but about one magnetic run in fifty ended in another state."}, "notes": ["A learned potential took the relaxation's first steps, and DFT finished it. No distortion of lower symmetry was looked for, except any that an order of spins or orbitals brings, so the crystal may be unstable against one.", "The hull is built from a list of measured and predicted phases of these elements, in the same method. Most of those were relaxed by a learned potential and then loosely by DFT, which in a few left the potential's cell as it was.", "The states at the Fermi level are averaged over about 0.1 eV.", "A label such as B1 counts that element's sites, in the structure's order.", "The formation energy is relative to double hcp La, α-rhombohedral B and graphite."], "structure": {"cell": {"a": 3.577, "b": 13.728, "c": 4.012}, "sites": [["La", "4i", 0, 0.131, 0], ["B", "2c", 0.5, 0, 0.5], ["B", "4j", 0, 0.2841, 0.5], ["C", "4j", 0, 0.3952, 0.5]], "relaxed_in": "r²SCAN", "before_relaxation": {"source": "a calculated one, made by putting other elements into a structure from the Materials Project or the Crystallography Open Database and relaxing it with the learned potential PET-OMat", "space_group": "Cmmm", "cell": {"a": 3.565, "b": 13.652, "c": 4}, "sites": [["La", "4i", 0, 0.1303, 0], ["B", "2c", 0.5, 0, 0.5], ["B", "4j", 0, 0.2827, 0.5], ["C", "4j", 0, 0.3942, 0.5]]}}, "values": {"formation_energy_eV_per_atom": -0.475, "energy_above_hull_meV_per_atom": 45, "cohesive_energy_eV_per_atom": 6.43, "band_gap_eV": 0.0, "states_at_fermi_level_per_eV_per_atom": 0.35, "unenhanced_sommerfeld_coefficient_mJ_per_K2_per_mol_of_atoms": 0.82, "density_g_per_cm3": 5.63, "volume_Å3_per_atom": 14.07, "magnetic_order": "none", "dimensions_of_bonding": 3, "is_polar": false, "nearest_neighbours_Å": {"B–C": 1.44, "La–C": 2.71}, "neighbours": {"La": "4 C at 2.71 Å, 10 B (2 at 2.91, 4 at 2.93 and 4 at 3.23 Å) and 7 La at 3.58 to 4.01 Å", "B1": "2 C at 1.44 Å (180° apart) and 8 La at 3.23 Å", "B2": "1 C at 1.52 Å, 2 B at 2.02 Å and 6 La (2 at 2.91 and 4 at 2.93 Å)", "C": "2 B at 1.44 and 1.52 Å (180° apart) and 4 La at 2.71 Å"}, "lowest_mixture_of_other_formulas": [{"formula": "LaBC", "space_group": "P2_12_12_1", "share_of_atoms": 0.643, "formation_energy_eV_per_atom": -0.489, "structure_is_from": "the Materials Project"}, {"formula": "LaB4", "space_group": "P4/mbm", "share_of_atoms": 0.179, "formation_energy_eV_per_atom": -0.623, "structure_is_from": "the Materials Project"}, {"formula": "LaB2C2", "space_group": "P4/mbm", "share_of_atoms": 0.179, "formation_energy_eV_per_atom": -0.525, "structure_is_from": "the Materials Project"}], "energy_above_that_mixture_meV_per_atom": 45}, "notes_on_the_results": {"notes": ["Through its 4 C, La shares edges with 4 La, and corners with 4 La (La–C–La 165°). That count leaves out B.", "Another structure of this formula, one from Alexandria in space group P2/m, lies 9 meV per atom below the crystal. That structure has a formation energy of −0.484 eV per atom and 14.9 Å³ per atom, and is listed with 7 atoms in its primitive cell. On its own mesh of k-points, that structure's gap is zero in r²SCAN.", "The relaxed crystal is itself among the listed phases, one built by analogy with a form of Gd₂B₃C₂.", "No lower state came from starting with parallel or opposed spins."]}, "run_times": {"relaxation_and_ground_state": ["The learned potential PET-MAD, first guess at the structure, which DFT may not use (7 atoms): 9 s on 4 vCPUs (Intel Xeon).", "r²SCAN single point, 7 runs (7 atoms): from 6 s (100 k-points, spin-polarised) to 15 s (900 k-points) on 4 vCPUs (AMD EPYC), summing to 70 s.", "r²SCAN single point, 4 runs (14 atoms, spin-polarised, light settings): from 7 s (192 k-points) to 8 s (168 k-points) on 16 vCPUs (AMD EPYC), summing to 30 s.", "r²SCAN relaxation, 2 runs (7 atoms): 8 s (450 k-points, 6 steps) and 10 s (900 k-points, 5 steps) on 16 vCPUs (AMD EPYC).", "r²SCAN single point with band energies (7 atoms, 450 k-points, bands at 373 k-points): 8 s on 16 vCPUs (AMD EPYC).", "Together these used 20 vCPU-minutes."]}}